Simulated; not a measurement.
{"formula": "Pu3As2O2", "space_group": "C2/m", "property": "magnetic ground state among collinear orders", "method": {"name": "r²SCAN", "program": "dft", "known_error": "On compounds of Ce, Yb and the actinides in our tests, it told rightly whether a magnet has a net moment or is an antiferromagnet in 29 of 41, and gave moments to 30 of 43 that have no magnetic order."}, "notes": ["The moments are spins alone, and a site's is that within a sphere whose radius is about 0.4 of its atom's shortest bond.", "A label such as Pu1 counts that element's sites, in the structure's order.", "The values with spin–orbit coupling rest on a further run, with no atom moved and the spins started along c. All the others leave it out. A small change in an actinide's spin doesn't show that the coupling matters little.", "The polarisation is averaged over about 0.1 eV.", "A partly filled 5f shell has several states in r²SCAN, and a calculation can end in one that is up to 0.1 eV per atom above the lowest, with another gap and another ranking of the magnetic orders. In our tests, r²SCAN's volumes for metals with moments on plutonium ran from 6% too small to 10% too large.", "The moments on plutonium are the spins alone, without the orbital moment, which opposes the spin and is usually as large or larger. The real moments on plutonium, and their order, may be quite different, and in many such metals they vanish. With five 5f electrons plutonium's real moment is about 1 μB at most, and with six it is zero, so a larger spin here doesn't mean a larger real moment.", "The fillings of the 5f orbitals in these states weren't compared, so some of the difference between them may not be a coupling of the spins.", "r²SCAN can give a metal moments that are too large, or that the real one lacks, and can choose the wrong order."], "caution": "Some of these results are doubtful; see the notes after them.", "values": {"magnetic_order": "ferromagnetic", "kind_of_order_is_decided_in_this_method": true, "net_moment_μB_per_formula_unit": 14.0, "magnetisation_T": 1.15, "site_moments_μB": {"Pu1": 4.05, "Pu2": 4.22, "As": -0.21, "O": -0.07}, "spin_polarisation_at_fermi_level_percent": 100, "whole_band_gap_of_the_insulating_spin_eV": 1.37, "with_spin_orbit": {"sizes_of_spin_moments_μB": {"Pu": {"from": 3.86, "to": 4.04}, "As": 0.19}, "net_spin_moment_μB_per_formula_unit": 13.56}, "without_it_on_the_same_k_points": {"sizes_of_spin_moments_μB": {"Pu": {"from": 4.05, "to": 4.22}, "As": 0.21}, "net_spin_moment_μB_per_formula_unit": 14.0}, "list_of_orders": [{"order": "parallel spins", "energy_meV_per_magnetic_atom": 0}, {"order": "spins opposed in none of the Pu1–Pu2 pairs at 3.64 Å, none at 3.76 Å, all of the Pu2–Pu2 pairs at 3.94 Å and none at 6.42 Å", "energy_meV_per_magnetic_atom": 34}, {"order": "spins opposed in none of the Pu1–Pu2 pairs at 3.64 Å, half at 3.76 Å, none of the Pu2–Pu2 pairs at 3.94 Å and all at 6.42 Å", "energy_meV_per_magnetic_atom": 52}, {"order": "spins opposed in all of the Pu1–Pu2 pairs at 3.64 Å, all at 3.76 Å, none of the Pu2–Pu2 pairs at 3.94 Å and none at 6.42 Å", "energy_meV_per_magnetic_atom": 55}]}, "structure": {"cell": {"a": 12.088, "b": 3.922, "c": 7.024, "beta": 121.87}, "sites": [["Pu", "2a", 0, 0, 0], ["Pu", "4i", 0.1875, 0, 0.73], ["As", "4i", 0.4335, 0, 0.6606], ["O", "4i", 0.2095, 0, 0.0876]], "relaxed_in": "r²SCAN", "starting_structure": "a calculated one from the Alexandria database"}, "ground_state": {"method": "r²SCAN", "program": "dft", "energy_above_hull_meV_per_atom": 1}, "notes_on_the_results": {"notes": ["By their coarse meshes of k-points, the list's energies can be several meV off.", "This is the lowest state found from 14 collinear starts. The list's distances and energies, per Pu, are from rougher runs with fewer k-points, on the structure relaxed from parallel spins. With the two compared states relaxed and with the full k-points, the best other state lies 24 meV per Pu higher. The list leaves out further states, from +55 up.", "It is a half-metal, with its gap in the minority spin. DFT can miss strong correlation in the 5f bands of plutonium, so the real states at the Fermi level may be quite different.", "Spin–orbit coupling takes the ground state's density of states at the Fermi level from 0.75 to 0.93 per eV per atom. So large a change may come from a sharp peak, and is then unreliable."]}}